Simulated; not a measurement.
{"formula": "Zr3NiPd2Zn3", "space_group": "P-62m", "property": "Bader charges", "method": {"name": "r²SCAN, with Bader's analysis of the density", "program": "our DFT code", "known_error": "In our tests on over 100 crystals, our DFT code's and VASP's mean charges of an element differed by 0.01 e in the median, and by about 0.3 e at most, in perchlorates, where our DFT code's match a calculation with all the electrons."}, "notes": ["A Bader charge is not an oxidation state: in a salt it's usually smaller, and in an alloy it also counts how the atoms share the space.", "Our own script averages the atoms' charges, and gives any maximum of the density on a bond between two like atoms of a non-metal or metalloid to those atoms.", "Electrons between the atoms, as in an electride, count as an atom's unless the density has a maximum there."], "values": {"mean_charges_e": {"Zr": 1.62, "Ni": -0.88, "Pd": -1.62, "Zn": -0.25}, "mean_basin_volumes_Å3": {"Zr": 14.4, "Ni": 15.7, "Pd": 22.2, "Zn": 15.6}}, "structure": {"cell": {"a": 7.015, "c": 3.522}, "sites": [["Zr", "3f", 0.3945, 0, 0], ["Ni", "1a", 0, 0, 0], ["Pd", "2d", "1/3", "2/3", 0.5], ["Zn", "3g", 0.7504, 0, 0.5]], "relaxed_in": "r²SCAN", "starting_structure": "a calculated one from the Open Quantum Materials Database"}, "ground_state": {"method": "r²SCAN", "program": "our DFT code", "energy_above_hull_meV_per_atom": 26, "magnetic_order": "none"}, "run_times": {"this_property": ["Our DFT code, r²SCAN single point with Bader charges (9 atoms, 686 k-points): 41 s on 4 vCPUs (AMD EPYC)."]}}